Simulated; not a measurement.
{"formula": "Sr2NF", "space_group": "Fd-3m", "property": "quasiparticle band gap", "method": {"name": "G₀W₀ from r²SCAN, without phonons or spin–orbit coupling, but for the values that name the coupling", "program": "dft", "known_error": "In our tests on 44 semiconductors without heavy atoms, none an oxide, G₀W₀ from r²SCAN missed the measured band gap by 0.15 eV on average, and was more often too wide."}, "notes": ["For the gap with spin–orbit coupling, each band edge is moved as the coupling moves it in r²SCAN.", "Excitons absorb light below this gap: in our calculations on halides by 0.1 eV in a network with a narrow gap, as in PbI₂, and by 0.5 to 2.3 eV where the gap is wide or the complexes are separate, as in NaCl, LiF and Cs₂TiBr₆.", "The DFT code gives the quasiparticle levels, and our own scripts extrapolate them in plane waves and k-points and interpolate them onto a denser mesh of k-points."], "caution": "Some of these results are doubtful; see the notes after them.", "values": {"band_gap_eV": 2.83, "gap_type": "indirect, but nearly direct", "valence_top_at": "L", "conduction_bottom_at": "Γ", "least_direct_gap_eV": 2.85, "least_direct_gap_at": "Γ", "numerical_error_eV": 0.08, "quasiparticle_weight_at_valence_top": 0.73, "quasiparticle_weight_at_conduction_bottom": 0.82, "gap_between_the_same_states_in_r²SCAN_eV": 1.74, "gap_between_the_same_states_with_bare_exchange_eV": 8.9, "band_gap_with_spin_orbit_eV": 2.83, "least_direct_gap_with_spin_orbit_eV": 2.84}, "structure": {"origin_choice": 2, "cell": {"a": 10.644}, "sites": [["Sr", "32e", 0.2411, 0.2411, 0.2411], ["N", "16c", 0, 0, 0], ["F", "16d", 0.5, 0.5, 0.5]], "relaxed_in": "r²SCAN", "starting_structure": "a calculated one from the Open Quantum Materials Database"}, "ground_state": {"method": "r²SCAN", "program": "dft", "energy_above_hull_meV_per_atom": 0, "band_gap_eV": 1.75, "magnetic_order": "none"}, "notes_on_the_results": {"notes": ["Other k-points, in another valley or along a flat band, lie so near an edge in energy that whether the gap is direct is too close to tell. Taken at face value, the valence band is 0.03 eV lower at Γ than at L.", "On 16 k-points, with the screening and the empty bands cut off at 100 eV, G₀W₀'s gap is an unconverged 2.40 eV. Extrapolating the mesh, from 8 and 16 points, changes that by +0.04 eV. Extrapolating the basis, by runs with harder PAW files and cutoffs of up to 260 eV on a coarser mesh, and by a remainder that is fitted to higher cutoffs in small cells, changes it by +0.38 eV. The numerical error is about ±0.08 eV, mostly from the basis.", "Spin–orbit coupling changes r²SCAN's gap by under 0.02 eV."]}, "run_times": {"this_property": ["G₀W₀@r²SCAN quasiparticle energies with their ground state, 5 runs (16 atoms): from 8 s (1 k-point, 749 bands, 100 eV screening cutoff) to 31 s (1 k-point, 1,515 bands, 165 eV screening cutoff) on 4 vCPUs (AMD EPYC), summing to 95 s.", "G₀W₀@r²SCAN quasiparticle energies with their ground state (16 atoms, 1 k-point, 2,934 bands, 260 eV screening cutoff): 23 s on 16 vCPUs (AMD EPYC).", "r²SCAN single point with band energies (16 atoms, 3×3×3 k-mesh, bands at 1 k-point): 6 s on 4 vCPUs (AMD EPYC).", "r²SCAN+SOC single point with band energies (16 atoms, 3×3×3 k-mesh, with a search for the band edges over many further k-points): 12 s on 16 vCPUs (AMD EPYC).", "Together these used 16 vCPU-minutes."]}}